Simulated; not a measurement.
{"formula": "LaCo2In", "space_group": "Pmma", "property": "Bader charges", "method": {"name": "r²SCAN, with Bader's analysis of the density", "program": "our DFT code", "known_error": "In our tests on over 100 crystals, our DFT code's and VASP's mean charges of an element differed by 0.01 e in the median, and by about 0.3 e at most, in perchlorates, where our DFT code's match a calculation with all the electrons."}, "notes": ["Sites are numbered by element in the order of the structure's list, and are given only where an element's atoms differ by 0.05 e or more.", "A Bader charge is not an oxidation state: in a salt it's usually smaller, and in an alloy it also counts how the atoms share the space.", "Our own script averages the atoms' charges, and gives any maximum of the density on a bond between two like atoms of a non-metal or metalloid to those atoms.", "Electrons between the atoms, as in an electride, count as an atom's unless the density has a maximum there.", "The remaining notes are on the crystal's structure and ground state.", "r²SCAN puts the magnetic metals Cr, Fe and Co too low in energy beside many of their compounds, so one that has been made can seem unstable, most of all where that element is among its competing phases.", "r²SCAN can give a metal moments that are too large, or that the real one lacks, and can choose the wrong order."], "caution": "The crystal's structure or ground state is in some doubt; see the notes after the results.", "structure": {"cell": {"a": 5.301, "b": 3.989, "c": 7.625}, "sites": [["La", "2e", 0.25, 0, 0.2997], ["Co", "2b", 0, 0.5, 0], ["Co", "2e", 0.25, 0, 0.937], ["In", "2f", 0.25, 0.5, 0.6795]], "relaxed_in": "r²SCAN", "starting_structure": "a calculated one from the Alexandria database"}, "values": {"mean_charges_e": {"La": 1.31, "Co": -0.34, "In": -0.62}, "charges_of_unlike_sites_e": {"Co1": -0.31, "Co2": -0.37}, "mean_basin_volumes_Å3": {"La": 23.3, "Co": 14.7, "In": 27.9}}, "ground_state": {"method": "r²SCAN", "program": "our DFT code", "energy_above_hull_meV_per_atom": 109, "magnetic_order": "antiferromagnetic", "kind_of_order_is_decided_in_this_method": false}, "notes_on_the_results": {"notes": ["The remaining notes are on the crystal's structure and ground state.", "The magnetic order is undecided, since the lowest states are too close to rank with confidence."]}, "run_times": {"this_property": ["Our DFT code, r²SCAN single point with Bader charges (16 atoms, 288 k-points, spin-polarised): 66 s on 16 vCPUs (Intel Xeon)."]}}